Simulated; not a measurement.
{"formula": "CdGa2Se4", "space_group": "I-4", "property": "Seebeck coefficient against doping and temperature", "of": {"carriers": "holes"}, "method": {"name": "Boltzmann equation at a constant relaxation time, on HSE06's bands with spin–orbit coupling, as our own script fitted them to its levels and r²SCAN's", "program": "The DFT code and BoltzTraP2 26.3.1", "known_error": "In our only tests with gaps over 1 eV in r²SCAN, on three oxides and TiCoSb, whose gaps reach 2.2 eV, it fell short of all 14 measured coefficients, typically by a third."}, "notes": ["BoltzTraP2 interpolated the bands from 193 k-points that symmetry leaves distinct, and misses further points near the edges by about 2 meV.", "Each mass is that of one parabolic band with as many holes and the same conductivity or Seebeck coefficient.", "The values without an axis are for grains of all orientations side by side.", "While one sign of carrier conducts, the coefficient depends on how the relaxation time changes with energy, and not on its length. The second set of values has scattering in proportion to the density of states, which in doped crystals missed measurements by more, nearly always falling short, and sometimes had the wrong sign.", "Doping only moves the Fermi level in the static crystal's bands, which is crude at 10²¹ per cm³. Phonon drag and polarons are left out, and whether the crystal can be so doped or so heated isn't calculated.", "The remaining notes are on the crystal's structure and ground state.", "The gap in r²SCAN+rVV10 is typically 20 to 30% too narrow, by our tests."], "caution": "The crystal's structure or ground state is in some doubt; see the notes after the results.", "structure": {"cell": {"a": 5.764, "c": 10.745}, "sites": [["Cd", "2a", 0, 0, 0], ["Ga", "2b", 0, 0, 0.5], ["Ga", "2c", 0, 0.5, 0.25], ["Se", "8g", 0.2399, 0.2251, 0.3611]], "relaxed_in": "r²SCAN+rVV10", "starting_structure": "a measured one from the Crystallography Open Database"}, "values": {"net_doping_per_cm3": [1e+18, 1e+19, 1e+20, 1e+21], "seebeck_coefficient_microvolt_per_K": {"300 K": [483, 299, 160, 63], "600 K": [642, 446, 262, 114], "900 K": [716, 518, 324, 152]}, "seebeck_coefficient_with_scattering_by_density_of_states_microvolt_per_K": {"300 K": [344, 162, 63, 24], "600 K": [501, 307, 144, 48], "900 K": [592, 396, 211, 74]}, "seebeck_coefficient_by_axis_microvolt_per_K": {"a": {"300 K": [474, 291, 158, 60], "600 K": [636, 440, 258, 107], "900 K": [708, 510, 316, 142]}, "c": {"300 K": [506, 318, 165, 68], "600 K": [654, 457, 271, 125], "900 K": [730, 532, 339, 168]}}, "conductivity_over_relaxation_time_1e18_per_ohm_m_s": {"300 K": [0.034, 0.32, 2.8, 25], "600 K": [0.027, 0.27, 2.6, 23], "900 K": [0.024, 0.24, 2.3, 20]}, "conductivity_over_relaxation_time_by_axis_1e18_per_ohm_m_s": {"a": {"300 K": [0.036, 0.34, 2.8, 24], "600 K": [0.027, 0.27, 2.6, 22], "900 K": [0.023, 0.23, 2.3, 19]}, "c": {"300 K": [0.029, 0.29, 2.7, 25], "600 K": [0.026, 0.26, 2.6, 24], "900 K": [0.024, 0.24, 2.4, 23]}}, "fermi_level_below_the_valence_band_top_eV": {"300 K": [-0.07, -0.01, 0.08, 0.23], "600 K": [-0.22, -0.1, 0.03, 0.21], "900 K": [-0.41, -0.23, -0.05, 0.18]}, "conductivity_mass_in_electron_masses": {"300 K": [0.83, 0.87, 1.0, 1.1], "600 K": [1.0, 1.0, 1.1, 1.2], "900 K": [1.2, 1.2, 1.2, 1.4]}, "seebeck_mass_in_electron_masses": {"300 K": [0.93, 1.0, 1.5, 2.1], "600 K": [1.6, 1.6, 1.7, 2.1], "900 K": [1.9, 1.9, 1.9, 2.1]}, "highest_power_factor_over_relaxation_time_1e10_W_per_m_K2_s": {"300 K": 10, "600 K": 30, "900 K": 47}, "doping_at_that_power_factor_per_cm3": {"300 K": 7e+20, "600 K": 8e+20, "900 K": 1e+21}, "seebeck_coefficient_at_that_power_factor_microvolt_per_K": {"300 K": 76, "600 K": 126, "900 K": 154}, "with_a_coefficient_of_at_least_100_microvolt_per_K": {"highest_power_factor_over_relaxation_time_1e10_W_per_m_K2_s": {"300 K": 9.6}, "doping_at_that_power_factor_per_cm3": {"300 K": 4e+20}, "seebeck_coefficient_at_that_power_factor_microvolt_per_K": {"300 K": 101}}, "gap_of_these_bands_eV": 2.29}, "ground_state": {"method": "r²SCAN+rVV10", "program": "dft", "energy_above_hull_meV_per_atom": 0, "magnetic_order": "none"}, "notes_on_the_results": {"notes": ["The bands are r²SCAN's, corrected by a fit to HSE06's own levels at 36 k-points. Near the edges the fit misses a point that is left out of it by about 1 meV, on average.", "The bands have a gap of 2.29 eV, against a gap of 1.87 eV in r²SCAN with spin–orbit coupling.", "Within 0.3 eV of their top, the valence bands have maxima at Γ (one valley) and at Γ (one valley, 0.08 eV lower).", "The highest power factor is sought among the dopings of 10¹⁷ to 10²¹ per cm³ that give the coefficient the carriers' own sign, and leave the Fermi level within 0.5 eV of the gap. At 300 K its coefficient is under 100 μV/K in size, so the carriers' own conduction of heat would leave a poor thermoelectric.", "The remaining notes are on the crystal's structure and ground state.", "Only estimates put some other structures of this formula higher, so one may still be lower. They rest partly on a stored DFT result in the DFT code's r²SCAN+D4, shifted by a fit to the scale of the DFT code's r²SCAN+rVV10, and partly on a structure that a learned potential relaxed, and DFT didn't."]}, "run_times": {"this_property": ["r²SCAN single point, 2 runs (7 atoms): 7 s (4×4×4 k-mesh) and 13 s (245 k-points) on 4 vCPUs (AMD EPYC).", "r²SCAN single point with band energies, 2 runs (7 atoms, 4×4×4 k-mesh): 8 s (bands at 3 k-points) and 12 s (bands at 62 k-points) on 4 vCPUs (AMD EPYC).", "r²SCAN+SOC single point with band energies, 3 runs (7 atoms, 4×4×4 k-mesh): from 18 s (bands at 39 k-points) to 28 s (bands at 98 k-points) on 16 vCPUs (AMD EPYC), summing to 68 s.", "r²SCAN+SOC single point with band energies, 2 runs (7 atoms, 4×4×4 k-mesh): 19 s (bands at 3 k-points) and 22 s (bands at 6 k-points) on 4 vCPUs (AMD EPYC).", "Gaussian-process model of a hybrid's correction to the bands, 3 runs: 1 s each on 4 vCPUs (AMD EPYC), summing to 3 s.", "HSE06+SOC single point with band energies, 2 runs (7 atoms, 3×3×3 k-mesh, light settings): 63 s (bands at 12 k-points) and 1.9 min (bands at 18 k-points) on 16 vCPUs (AMD EPYC).", "BoltzTraP2, band interpolation and Boltzmann transport (7 atoms, 12 bands, 193 irreducible k-points): 10 s on 4 vCPUs (AMD EPYC).", "BoltzTraP2, band interpolation and search for valleys (7 atoms, 12 bands, 193 irreducible k-points): 8 s on 4 vCPUs (AMD EPYC).", "Together these used 72 vCPU-minutes."]}}